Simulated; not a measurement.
{"formula": "AlTaO4", "space_group": "Pbcn", "property": "point defect", "of": {"defect": "Ta vacancy"}, "method": {"name": "r²SCAN supercell at one k-point, searched from several starting structures in PBEsol, corrected for its size, and set against HSE06's band edges", "program": "VASP 6.6.1, with our DFT code for the band edges and the permittivity, our DFT code for the search for higher spins, and pydefect 0.10.1 for the correction", "known_error": "This sort of defect wasn't checked systematically, but donors' levels deeper than 0.1 eV were 0.4 eV from measured ones on average, and anion vacancies' 0.6 eV; formation energies were 0.5 eV off for Schottky and Frenkel pairs, nearly all in halides, and a like calculation of neutral oxygen vacancies was 0.8 eV off."}, "notes": ["Charges from +3 to −5 were calculated, in a supercell of 96 atoms whose images lie 9.5 Å apart. There, at one mean-value k-point, away from Γ, VASP relaxed 81 defect structures with PBEsol, and then, with r²SCAN, the best at each charge that the defect held. A relaxation stops, often at its first step in the second functional, once it is predicted to gain under 4 meV more in the first or 8 meV in the second, and that gain is counted. One that runs out of steps may have up to 50 meV left. The size correction (after Kumagai and Oba) uses a static permittivity of 17 to 46 by axis.", "The remaining notes are on the crystal's structure and ground state.", "In a wide-gap oxide of Ti, V, Nb, Ta, Mo or W, the gap in r²SCAN is typically 0 to 15% below the measured edge of absorption, by our tests."], "caution": "Some of these results are doubtful; see the notes after them.", "structure": {"cell": {"a": 4.473, "b": 11.286, "c": 4.759}, "sites": [["Al", "4c", 0, 0.0651, 0.25], ["Ta", "4c", 0, 0.3319, 0.25], ["O", "8d", 0.2261, 0.1873, 0.081], ["O", "8d", 0.2329, 0.0573, 0.5771]], "relaxed_in": "r²SCAN", "starting_structure": "a measured one from the Crystallography Open Database"}, "values": {"host_band_gap_eV": 4.96, "stable_charges": null, "transition_levels": [{"charges": "+1/0", "above_valence_band_eV": null, "below_conduction_band_eV": null}, {"charges": "0/-3", "above_valence_band_eV": null, "below_conduction_band_eV": null}, {"charges": "-3/-4", "above_valence_band_eV": null, "below_conduction_band_eV": null}, {"charges": "-4/-5", "above_valence_band_eV": 2.06, "below_conduction_band_eV": 2.9}], "formation_energy_with_fermi_level_at_valence_band_top_eV": {"+1": null, "0": 8.69, "-1": 10.61, "-2": null, "-3": null, "-4": null, "-5": null}, "formation_energy_with_fermi_level_in_mid_gap_eV": null, "growth_for_these_energies": {"favours_the_defect": "most", "chemical_potentials_from_elements_at_0_K_eV": {"Ta": -8.23}, "in_equilibrium_with": ["O₂ gas at 1000 K and 1 bar", "solid Al₂O₃ from the Materials Project"]}, "opposite_growth": {"chemical_potentials_from_elements_at_0_K_eV": {"Ta": -0.05}, "in_equilibrium_with": ["solid Al₂O₃ from the Materials Project", "solid Al₂Ta₆O₁₁ from our own calculations"], "adds_to_formation_energy_eV": 8.18}, "unpaired_electrons": {"+1": null, "0": 1, "-3": null, "-4": null, "-5": null}}, "ground_state": {"method": "r²SCAN", "program": "our DFT code", "energy_above_hull_meV_per_atom": 0, "magnetic_order": "none"}, "notes_on_the_results": {"notes": ["Aligned by the mean electrostatic potential, HSE06's valence-band top lies 0.79 eV below r²SCAN's, and its conduction-band bottom 0.28 eV above r²SCAN's, whose gap is 3.88 eV with the supercell's settings. These values leave out spin–orbit coupling, which narrows the ground state's gap by 0.02 eV. Unless it is said below, a deep level stays put while those edges move, so its depth changes by that edge's shift.", "At a charge of −5, its 6 nearest O (at first 1.91 to 2.08 Å away) move by 0.2 to 0.5 Å outwards. At a charge of −4, with one unpaired electron and 80% of the atoms' spin on one O, its 6 nearest O (at first 1.91 to 2.08 Å away) move by 0.1 to 0.4 Å outwards. At a charge of −3, with two unpaired electrons and 80% of the atoms' spin on two O, its 6 nearest O (at first 1.91 to 2.08 Å away) move about 0.15 Å outwards. At a charge of 0, with one unpaired electron and 82% of the atoms' spin on three O, one O atom nearby moves 2.2 Å, into the empty site, and then has 2 O at 1.39 Å. At a charge of +2, with one unpaired electron and 53% of the atoms' spin on two O, one O atom nearby moves 2.4 Å, into the empty site, and then has 2 O at 1.35 to 1.38 Å.", "Where a closed shell's last filled and first empty orbitals lay close in energy and were at least partly localised, our DFT code relaxed it in r²SCAN both without spin and as a triplet. For the charge of +1, where they lay 0.39 eV apart, the triplet lies 0.06 eV higher than the closed shell. So the spin at +1 is unsure in r²SCAN. No state with opposed spins and no net moment was sought.", "At a charge of −3 or above, the vacancy's holes can bond the anions around it in many ways. So further starting structures brought those anions together, or moved one towards the empty site. The most promising new structures, if any, were also relaxed in r²SCAN, and count where it finds them clearly lower. A still lower one isn't ruled out. At a charge of −5 the correction for the cell's size is 1.8 eV. It takes the charge as a point, and hasn't been tested here at so high a charge, so what rests on that state is less sure than usual.", "This method gives each carrier all of its band edge's move from r²SCAN to HSE06, or none of it, though a carrier may really take a part. Carriers that several atoms near the defect share are given none, which may leave the calculated state too low at a charge of +3, +2, +1, 0 and −3. So the energy at a charge of +2 or +1 turns on that, and isn't settled. That leaves the list of stable charges and the levels (+3/+2), (+2/0) and (0/−3) unsettled.", "At a charge of +2, but for the move of the valence-band top to HSE06's, holes are bound hardly more deeply than in the perfect crystal, if at all, and may lie on the host. So that charge isn't counted. The closed shell at a charge of +1 came out unstable beside a stable open one, from whose structure it wasn't started. So a lower form or spin of it may have been missed, and its energy and levels aren't settled. With the Fermi level at the conduction-band bottom, Al on Ta's site and a distant vacancy of Al together seem to cost less, so there this vacancy may turn into such a pair. Whether a charge more positive than +1 is stable isn't known, since that turns on an energy that this method can't give.", "These numbers aren't settled, and are only for information. The charges that came out stable are +3, +2, 0, −3, −4 and −5. With the Fermi level at the valence-band top, the formation energy came out at 6.12 eV at a charge of +3, 6.42 eV at +2 and 7.72 eV at +1.", "O₂ is taken as no richer than at 1000 K and 1 bar, and all else is at 0 K. With the Fermi level near enough to the conduction-band bottom its energy is below zero, so it would form until it had pushed the Fermi level back.", "The size correction reaches 1.8 eV, so the energy at a charge of −5 is less sure. The charge −4 is stable by only 0.03 eV, which is within this method's error, so it may not be stable at all. Its structure at a charge of +1 isn't described here, and may differ by bonds that are broken or made. Each charge's spin was chosen at a k-point that splits degenerate levels, and in PBEsol unless another came close there or a triplet was run as above, so a higher one may be the true one. Only the nearest neighbours are listed, so longer bonds may be left out. In such a compound of Ta, HSE06's gap may be too wide as well as too narrow, and the levels' depths err with it. The edges' error also passes into the formation energies of charged states, and of those with a shallow or localised carrier.", "Separate calculations, on this crystal or similar ones, suggest that, at a charge of −1, −2, −3, −4 or −5, the vacancy may have a lower structure than this search found, in which an atom of another element has left its own site for the empty one. So the values that this is estimated to change most aren't given, and others may be off by some tenths of an eV. The other values and notes are for the structures that were found, which may persist behind a barrier that wasn't calculated."]}, "run_times": {"this_property": ["Our DFT code, r²SCAN single point (24 atoms, 40 k-points): 12 s on 4 vCPUs (Intel Xeon Platinum 8259CL).", "Our DFT code, HSE06 single point with band energies (24 atoms, 30 k-points, bands at 3 k-points): 61 s on 16 vCPUs (AMD EPYC).", "Our DFT code, r²SCAN single point with band energies (24 atoms, 108 k-points, bands at 4 k-points): 14 s on 4 vCPUs (AMD EPYC).", "Our DFT code, r²SCAN DFPT Γ-point phonons, permittivity and Born charges with their ground state (24 atoms, 40 k-points, further k-points of its own for the field's response): 39 s on 16 vCPUs (AMD EPYC).", "pydefect, finite-size charge corrections, 99 runs: 2 to 4 s each on 4 vCPUs, summing to 4.0 min.", "Our DFT code, r²SCAN relaxation of a supercell's atoms, to compare its spins, 2 runs (95 atoms, 1 k-point): 5.4 min (4 steps) and 18 min (spin-polarised, 7 steps) on 4 vCPUs (Intel Xeon).", "Its runs, timed or not, include those on the perfect crystal, and any on an element, but not those behind its hull of competing phases."]}}